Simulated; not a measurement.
{"series": "Ions by the loss of NH3 from In(NH3)X3, in the gas", "what_changes": "the ligand X", "about": "These values are gathered from the members' own records, and the series may have further members that aren't given here. A pair of members is compared in the methods that have both. The methods disagree on it if two put it in opposite orders, each by more than any stated margin, and it's otherwise too close to tell if one is within that margin. Signs are counted likewise. A percentage is null where the mean size is within the margin. Agreement between methods doesn't show that they're right.", "quantities": [{"quantity": "the threshold at 0 K of dissociative ionisation, in eV", "methods_and_checks": ["A threshold is the least energy that an electron has to bring for the parts at rest, with no barrier or resonance calculated, and a negative one means that the step gives out energy. Single points in PySCF, in a triple-zeta basis with diffuse functions (quadruple zeta for CCSD(T)), on ωB97X-D3(BJ) structures, with a shared spin–orbit shift and, unless the value is vertical, zero-point energy. A member may never have been made. Each ion has the lowest form that any start reached. Other isomers weren't searched for, and may lie lower. The check that follows covers only the members that are marked as within it. On 16 measured thresholds of dissociative ionisation (of halomethanes, three hydrides and three carbonyls), ωB97M-V is off by a mean of 0.25 eV (2.1%), which passes the limit of 3% that was set beforehand, as do its trends."], "members": [{"member": "e⁻ + InH3(NH3) → InH3⁺ (as loosely held pieces) + NH3 + 2 e⁻ (X = H)", "note": "InH3⁺ has 1 stretched or broken In–H bond (2.45 Å). Without the long bond, its pieces are InH2 (Hirshfeld charge +0.85) and H (Hirshfeld charge +0.15). So this value isn't comparable with an intact ion's.", "ωB97M-V": 10.36, "PBE0-D3(BJ)": 10.18, "r²SCAN-D4": 10.25, "B2GP-PLYP-D3(BJ)": 10.2, "CCSD(T)": 10.34}, {"member": "e⁻ + InMe3(NH3) → InMe3⁺ + NH3 + 2 e⁻ (X = Me)", "ωB97M-V": 8.69, "PBE0-D3(BJ)": 8.51, "r²SCAN-D4": 8.42, "B2GP-PLYP-D3(BJ)": 8.58, "CCSD(T)": 8.73}, {"member": "e⁻ + InCl3(NH3) → InCl3⁺ + NH3 + 2 e⁻ (X = Cl)", "ωB97M-V": 12.25, "PBE0-D3(BJ)": 12.05, "r²SCAN-D4": 12.02, "B2GP-PLYP-D3(BJ)": 12.24, "CCSD(T)": 12.35}], "agreement": {"margin": 0.05, "all methods": {"on_each_member's_sign": {"agree": 3, "disagree": 0}, "on_each_pair's_order": {"agree": 3, "disagree": 0}}, "PBE0-D3(BJ) against ωB97M-V": {"on_each_member's_sign": {"agree": 3, "disagree": 0}, "on_each_pair's_order": {"agree": 3, "disagree": 0}, "mean_difference": -0.187, "mean_absolute_difference_as_percent_of_the_mean_size": 1.8, "mean_absolute_difference_in_changes_between_members_as_percent_of_their_mean_size": 0.6}, "r²SCAN-D4 against ωB97M-V": {"on_each_member's_sign": {"agree": 3, "disagree": 0}, "on_each_pair's_order": {"agree": 3, "disagree": 0}, "mean_difference": -0.203, "mean_absolute_difference_as_percent_of_the_mean_size": 1.9, "mean_absolute_difference_in_changes_between_members_as_percent_of_their_mean_size": 4.5}, "B2GP-PLYP-D3(BJ) against ωB97M-V": {"on_each_member's_sign": {"agree": 3, "disagree": 0}, "on_each_pair's_order": {"agree": 3, "disagree": 0}, "mean_difference": -0.0933, "mean_absolute_difference_as_percent_of_the_mean_size": 0.9, "mean_absolute_difference_in_changes_between_members_as_percent_of_their_mean_size": 4.2}, "CCSD(T) against ωB97M-V": {"on_each_member's_sign": {"agree": 3, "disagree": 0}, "on_each_pair's_order": {"agree": 3, "disagree": 0}, "mean_difference": 0.04, "mean_absolute_difference_as_percent_of_the_mean_size": 0.5, "mean_absolute_difference_in_changes_between_members_as_percent_of_their_mean_size": 3.4}}}, {"quantity": "the threshold at 0 K of dissociative attachment, with the electron on what remains, in eV", "methods_and_checks": ["A threshold is the least energy that an electron has to bring for the parts at rest, with no barrier or resonance calculated, and a negative one means that the step gives out energy. Single points in PySCF, in a triple-zeta basis with diffuse functions (quadruple zeta for CCSD(T)), on ωB97X-D3(BJ) structures, with a shared spin–orbit shift and, unless the value is vertical, zero-point energy. A member may never have been made. Each ion has the lowest form that any start reached. Other isomers weren't searched for, and may lie lower. Thresholds of attachment aren't checked against measurements."], "members": [{"member": "e⁻ + InH3(NH3) → InH3⁻ + NH3 (X = H)", "ωB97M-V": 0.2, "PBE0-D3(BJ)": 0.14, "r²SCAN-D4": 0.08, "B2GP-PLYP-D3(BJ)": 0.25, "CCSD(T)": 0.17}, {"member": "e⁻ + InMe3(NH3) → InMe3⁻ + NH3 (X = Me)", "ωB97M-V": 0.42, "PBE0-D3(BJ)": 0.37, "r²SCAN-D4": 0.3, "B2GP-PLYP-D3(BJ)": 0.43, "CCSD(T)": 0.37}, {"member": "e⁻ + InCl3(NH3) → InCl3⁻ + NH3 (X = Cl)", "ωB97M-V": -1.19, "PBE0-D3(BJ)": -1.22, "r²SCAN-D4": -1.29, "B2GP-PLYP-D3(BJ)": -1.18, "CCSD(T)": -1.17}], "agreement": {"margin": 0.05, "all methods": {"on_each_member's_sign": {"agree": 3, "disagree": 0}, "on_each_pair's_order": {"agree": 3, "disagree": 0}}, "PBE0-D3(BJ) against ωB97M-V": {"on_each_member's_sign": {"agree": 3, "disagree": 0}, "on_each_pair's_order": {"agree": 3, "disagree": 0}, "mean_difference": -0.0467, "mean_absolute_difference_as_percent_of_the_mean_size": 7.7, "mean_absolute_difference_in_changes_between_members_as_percent_of_their_mean_size": 1.9}, "r²SCAN-D4 against ωB97M-V": {"on_each_member's_sign": {"agree": 3, "disagree": 0}, "on_each_pair's_order": {"agree": 3, "disagree": 0}, "mean_difference": -0.113, "mean_absolute_difference_as_percent_of_the_mean_size": 18.8, "mean_absolute_difference_in_changes_between_members_as_percent_of_their_mean_size": 1.2}, "B2GP-PLYP-D3(BJ) against ωB97M-V": {"on_each_member's_sign": {"agree": 3, "disagree": 0}, "on_each_pair's_order": {"agree": 3, "disagree": 0}, "mean_difference": 0.0233, "mean_absolute_difference_as_percent_of_the_mean_size": 3.9, "mean_absolute_difference_in_changes_between_members_as_percent_of_their_mean_size": 2.5}, "CCSD(T) against ωB97M-V": {"on_each_member's_sign": {"agree": 3, "disagree": 0}, "on_each_pair's_order": {"agree": 3, "disagree": 0}, "mean_difference": -0.02, "mean_absolute_difference_as_percent_of_the_mean_size": 5.5, "mean_absolute_difference_in_changes_between_members_as_percent_of_their_mean_size": 4.3}}}]}